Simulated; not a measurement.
{"formula": "KNaTe", "space_group": "Pnma", "property": "large polarons", "method": {"name": "r²SCAN+rVV10, by Fröhlich's model and Feynman's solution of it, from the band masses, the Born charges and the vibrations at Γ, with the response to a field in r²SCAN", "program": "dft", "known_error": "In our tests on six simple semiconductors and halides, the electrons' coupling lay within 20% of the value that follows from measurements in five (listed by Devreese, arXiv:cond-mat/0004497) and was half of it in CuCl (whose measured phonon we took from memory), and holes, edges of d or f bands and compounds of Pb, Bi or Po weren't tested."}, "notes": ["Spin–orbit coupling is left out. Where an edge is made of the levels of Te, other than s levels, it can change that carrier's mass severalfold, and the other values change with the mass.", "Masses are in electron masses, at the polar phonons' energy from each band edge, and α is the Fröhlich coupling. The model leaves out short-range forces, which can trap a carrier whatever its α.", "The remaining notes are on the crystal's structure and ground state.", "The gap in r²SCAN+rVV10 is typically 20 to 30% too narrow, by our tests.", "With spin–orbit coupling a gap in r²SCAN+rVV10 is usually too narrow, so it needn't be nearer the real one than the gap without."], "values": {"electron_frohlich_coupling": 1.54, "electron_polaron_binding_meV": 31, "electron_polaron_mass_m_e": 0.32, "hole_frohlich_coupling": 3.49, "hole_polaron_binding_meV": 72, "hole_polaron_mass_m_e": null, "mean_longitudinal_polar_phonon_meV": 20}, "structure": {"cell": {"a": 8.497, "b": 5.112, "c": 9.17}, "sites": [["K", "4c", 0.0104, 0.25, 0.1895], ["Na", "4c", 0.1479, 0.25, 0.5753], ["Te", "4c", 0.2773, 0.25, 0.8959]], "relaxed_in": "r²SCAN+rVV10", "starting_structure": "a measured one from the Crystallography Open Database"}, "ground_state": {"method": "r²SCAN+rVV10", "program": "dft", "energy_above_hull_meV_per_atom": 0, "magnetic_order": "none"}, "notes_on_the_results": {"notes": ["ε∞ is 4.00 and ε₀ is 7.71, and 1/ε∞ − 1/ε₀, as a mean over directions, is 0.120. The longitudinal polar modes that screen most lie between 15 and 23 meV.", "Electrons, at Γ: the conductivity mass is 0.24, and α uses ⟨√m⟩² = 0.24. Summed over the polar modes, α is 1.54, and with a mean phonon of 20 meV the length √(ħ/2mω) is 28.7 Å. The polaron is bound by 30.9 meV, and its mass is 0.32.", "Holes, at Γ: the conductivity mass is 1.0, and α uses ⟨√m⟩² = 1.2. Summed over the polar modes, α is 3.49, and with a mean phonon of 20 meV the length √(ħ/2mω) is 12.6 Å. The polaron is bound by 72.2 meV, and its mass is 3.0. With the band's anisotropy, the coupling adds to the polaron's mass, to first order, as α = 4.88 would in a round band. By direction and band, the masses run from about 0.31 to 3.9 or more, so one mass stands for them only roughly. The band is no ellipsoid, and by a rough estimate its warping could change the polaron's mass by over a fifth. So the polaron's mass counts as no value.", "Each band within 0.12 eV of an edge is calculated out to 0.4 Å⁻¹ from it, and interpolated smoothly between the calculated directions. The conductivity mass is from the carriers' mean squared speed in those bands, by Boltzmann's weights. Their kT is set to two fifths of the phonons' energy, so that a parabolic band's current would be carried at that energy.", "For the coupling and the range of masses, a band is taken as a parabola in each direction, which understates α and the polaron's mass where it flattens further out. Where it doesn't reach the phonons' energy, the parabola is fitted where it comes nearest to that, and is rough. In the coupling, a split-off band counts by its Boltzmann factor at 300 K, or is left out if it's over 0.04 eV away and flat in some direction. A polaron's mass is the conductivity mass times the factor that Feynman's whole solution gives for the ellipsoid that best fits its band.", "The remaining notes are on the crystal's structure and ground state.", "An estimate puts this formula's other structure higher. It rests on a stored DFT result in the DFT code's r²SCAN, shifted by a fit to the scale of the DFT code's r²SCAN+rVV10. Only the shift depends on a structure that a learned potential relaxed."]}, "run_times": {"this_property": ["r²SCAN+rVV10 finite-difference Γ-point phonons with their ground state (12 atoms, 54 k-points): 68 s on 16 vCPUs (AMD EPYC).", "r²SCAN DFPT permittivity and Born charges with their ground state (12 atoms, 54 k-points, further k-points of its own for the field's response): 31 s on 16 vCPUs (AMD EPYC).", "r²SCAN+rVV10 single point with band energies (12 atoms, 24 k-points, bands at 56 k-points): 10 s on 16 vCPUs (AMD EPYC).", "Together these used 29 vCPU-minutes."]}}